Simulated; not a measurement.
{"formula": "Ti3VRu2", "space_group": "P4/mmm", "property": "magnetic moments under pressure", "method": {"name": "r²SCAN, from cells of slightly less and more volume with the shape and atoms relaxed, at 0 K", "program": "dft", "known_error": "In our tests of r²SCAN on three strongly magnetic metals, the net moment's fall with pressure was within 12% of the measured one in two of them, but three times too small in YFe₂, and in 29 crystals whose d ln m/d ln V was 1 or more, another meta-GGA found no magnetic order in half, and typically differed by a factor of two in the rest."}, "notes": ["The remaining notes are on the crystal's structure and ground state.", "r²SCAN can give a metal moments that are too large, or that the real one lacks, and can choose the wrong order."], "structure": {"cell": {"a": 3.088, "c": 9.367}, "sites": [["Ti", "1a", 0, 0, 0], ["Ti", "2g", 0, 0, 0.3245], ["V", "1d", 0.5, 0.5, 0.5], ["Ru", "2h", 0.5, 0.5, 0.1641]], "relaxed_in": "r²SCAN", "starting_structure": "a calculated one from the Alexandria database"}, "values": {"log_moment_slope_with_log_volume": 1.89, "hydrostatic_bulk_modulus_GPa": 179}, "ground_state": {"method": "r²SCAN", "program": "dft", "energy_above_hull_meV_per_atom": 0, "magnetic_order": "antiferromagnetic"}, "notes_on_the_results": {"notes": ["With 2% less and more volume (steps of 0.02 in ln V), and the shape and atoms relaxed, in the same magnetic order, the pressure changes by +3.73 and −3.42 GPa, which is a bulk modulus of 179 GPa. Each 1% of volume changes a by 0.34% and c by 0.32%.", "The integral of the spin density's size, which is 0.50 μB per atom, changes by −3.78% when squeezed and by +3.79% when stretched, so d ln m/d ln V is 1.89."]}, "run_times": {"this_property": ["r²SCAN relaxation in a fixed cell, 5 runs (12 atoms, 486 k-points, spin-polarised): from 12 s (2 steps) to 32 s (4 steps) on 16 vCPUs (AMD EPYC), summing to 97 s."]}}